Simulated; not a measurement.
{"formula": "SrAuSi3", "space_group": "I4mm", "property": "Bader charges", "method": {"name": "r²SCAN, with Bader's analysis of the density", "program": "our DFT code", "known_error": "In our tests on over 100 crystals, our DFT code's and VASP's mean charges of an element differed by 0.01 e in the median, and by about 0.3 e at most, in perchlorates, where our DFT code's match a calculation with all the electrons."}, "notes": ["Sites are numbered by element in the order of the structure's list, and are given only where an element's atoms differ by 0.05 e or more.", "A Bader charge is not an oxidation state: in a salt it's usually smaller, and in an alloy it also counts how the atoms share the space.", "Our own script averages the atoms' charges, and gives any maximum of the density on a bond between two like atoms of a non-metal or metalloid to those atoms.", "Electrons between the atoms, as in an electride, count as an atom's unless the density has a maximum there.", "The values leave out spin–orbit coupling."], "values": {"mean_charges_e": {"Sr": 1.41, "Au": -1.35, "Si": -0.02}, "charges_of_unlike_sites_e": {"Si1": -0.2, "Si2": 0.07}, "mean_basin_volumes_Å3": {"Sr": 17.7, "Au": 25.6, "Si": 17.9}}, "structure": {"cell": {"a": 4.42, "c": 9.936}, "sites": [["Sr", "2a", 0, 0, 0], ["Au", "2a", 0, 0, 0.3656], ["Si", "2a", 0, 0, 0.6195], ["Si", "4b", 0, 0.5, 0.2431]], "relaxed_in": "r²SCAN", "starting_structure": "a calculated one from the Materials Project"}, "ground_state": {"method": "r²SCAN", "program": "our DFT code", "energy_above_hull_meV_per_atom": 77, "magnetic_order": "none"}, "run_times": {"this_property": ["Our DFT code, r²SCAN single point with Bader charges (5 atoms, 972 k-points): 10 s on 4 vCPUs (AMD EPYC)."]}}